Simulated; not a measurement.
{"formula": "Gd5Tc2O12", "space_group": "C2/m", "property": "relaxed structure and formation energy", "method": {"name": "r²SCAN", "program": "dft", "known_error": "On oxides and halides in our tests, it missed measured formation enthalpies by 0.07 eV per atom and volumes by 1% on average. Its competing phases and elements may have used any of our builds. Put on one zero, their energies agreed within 0.13 meV per atom in nine of ten, but about one magnetic run in fifty ended in another state."}, "notes": ["A learned potential took the relaxation's first steps, and DFT finished it. No distortion of lower symmetry was looked for, except any that an order of spins or orbitals brings, so the crystal may be unstable against one.", "The hull is built from a list of measured and predicted phases of these elements, in the same method. Most of those were relaxed by a learned potential and then loosely by DFT, which in a few left the potential's cell as it was.", "In our tests the cohesive energies of 22 transition metals missed by 0.4 eV per atom on average, and a compound carries its elements' errors in proportion.", "The density takes Tc's mass number as 98.", "A label such as Gd1 counts that element's sites, in the structure's order.", "The formation energy is relative to ferromagnetic hcp Gd, hcp Tc and O₂ molecules.", "Our list of phases has no other structure of this formula, so none was compared.", "Technetium has no stable isotope, so this crystal is radioactive.", "Its gap is called direct or indirect in the zone of the magnetic cell, which is twice as large as the crystal's primitive cell and folds its bands.", "r²SCAN can choose the wrong magnetic order, or give one to a crystal that really has none."], "caution": "Some of these results are doubtful; see the notes after them.", "structure": {"cell": {"a": 12.527, "b": 5.715, "c": 7.547, "beta": 107.78}, "sites": [["Gd", "2a", 0, 0, 0], ["Gd", "4i", 0.3051, 0, 0.1428], ["Gd", "4i", 0.3129, 0, 0.6709], ["Tc", "4h", 0, 0.2216, 0.5], ["O", "4i", -0.0002, 0, 0.3012], ["O", "4i", 0.499, 0, 0.3265], ["O", "8j", 0.1545, 0.2515, 0.0755], ["O", "8j", 0.1621, 0.2508, 0.5812]], "relaxed_in": "r²SCAN", "before_relaxation": {"source": "a guess, made by putting other elements into another crystal's structure, and relaxing or resizing it with learned potentials", "space_group": "C2/m", "cell": {"a": 12.495, "b": 5.701, "c": 7.566, "beta": 107.79}, "sites": [["Gd", "2a", 0, 0, 0], ["Gd", "4i", 0.3061, 0, 0.1426], ["Gd", "4i", 0.3128, 0, 0.6705], ["Tc", "4h", 0, 0.2175, 0.5], ["O", "4i", 0.0012, 0, 0.301], ["O", "4i", 0.4993, 0, 0.3261], ["O", "8j", 0.1545, 0.2515, 0.0756], ["O", "8j", 0.1624, 0.2524, 0.5826]]}}, "values": {"formation_energy_eV_per_atom": -3.092, "energy_above_hull_meV_per_atom": 0, "cohesive_energy_eV_per_atom": 6.6, "band_gap_eV": 0.22, "gap_is_direct": false, "least_direct_gap_eV": 0.25, "density_g_per_cm3": 7.58, "volume_Å3_per_atom": 13.54, "magnetic_order": "antiferromagnetic", "kind_of_order_is_decided_in_this_method": true, "net_moment_μB_per_formula_unit": 0.0, "dimensions_of_bonding": 3, "is_polar": false, "nearest_neighbours_Å": {"Tc–O": 1.94, "Gd–O": 2.27}, "neighbours": {"Gd1": "6 O (2 at 2.27 and 4 at 2.34 Å) [GdO₆ octahedron, angles 76 to 104°]", "Gd2 and Gd3": "7 O at 2.30 to 2.47 Å", "Tc": "6 O (2 at 1.94, 2 at 1.96 and 2 at 2.06 Å) and 1 Tc at 2.53 Å [TcO₆ octahedron, angles 79 to 100°]", "O1": "2 Tc at 1.96 Å (80° apart) and 1 Gd at 2.27 Å", "O2": "2 Tc at 2.06 Å (101° apart) and 2 Gd at 2.35 and 2.40 Å", "O3": "4 Gd (1 at 2.30, 1 at 2.32 and 2 at 2.34 Å)", "O4": "1 Tc at 1.94 Å and 3 Gd (1 at 2.30, 1 at 2.45 and 1 at 2.47 Å)"}, "shortest_distances_of_other_pairs_Å": {"Gd–Tc": 3.4, "Gd–Gd": 3.59}, "lowest_mixture_of_other_formulas": [{"formula": "Gd2Tc2O7", "space_group": "Fd-3m", "share_of_atoms": 0.434, "formation_energy_eV_per_atom": -2.692, "structure_is_by_analogy": true}, {"formula": "Gd2O3", "space_group": "Ia-3", "share_of_atoms": 0.329, "formation_energy_eV_per_atom": -3.722, "structure_is_from": "the Materials Project"}, {"formula": "Gd2TcO6", "space_group": "C2/c", "share_of_atoms": 0.237, "formation_energy_eV_per_atom": -2.833, "structure_is_by_analogy": true}], "energy_above_that_mixture_meV_per_atom": -28}, "notes_on_the_results": {"notes": ["Through its 6 O, Gd1 shares edges with 2 Gd, and corners with 8 Gd (Gd–O–Gd 120 to 123°) and 4 Tc. Through its 7 O, Gd2 shares edges with 7 Gd and 2 Tc, and corners with 3 Gd. Through its 7 O, Gd3 shares edges with 6 Gd and 2 Tc, and corners with 3 Gd and 2 Tc. Through its 6 O, Tc shares edges with 4 Gd and 2 Tc, and corners with 4 Gd.", "The relaxed crystal is itself among the listed phases, one built by analogy with a form of Ac₅Tc₂O₁₂.", "Without a U, the gap in r²SCAN of a compound with moments on an open d shell can be several times too narrow."]}, "run_times": {"relaxation_and_ground_state": ["The learned potential PET-OMat, first guess at the structure, which DFT may not use (19 atoms): 9 s on 4 vCPUs (AMD EPYC).", "r²SCAN single point, 4 runs (19 atoms, 36 k-points, spin-polarised): 37 to 83 s each on 4 vCPUs (Intel Xeon), summing to 3.6 min.", "r²SCAN single point, 66 runs (spin-polarised): from 7 s (19 atoms, 72 k-points, light settings) to 72 s (38 atoms, 90 k-points) on 16 vCPUs, summing to 30 min.", "r²SCAN relaxation, 14 runs (spin-polarised): from 15 s (19 atoms, 72 k-points, 4 steps) to 1.8 min (19 atoms, 180 k-points, 6 steps) on 16 vCPUs, summing to 14 min.", "r²SCAN single point with band energies, 2 runs (38 atoms, 90 k-points, spin-polarised): 92 s (bands at 29 k-points) and 97 s (bands at 155 k-points) on 16 vCPUs (Intel Xeon).", "Together these used 13 vCPU-hours."]}}